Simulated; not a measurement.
{"formula": "SrEuMnSe3", "space_group": "Cmcm", "property": "relaxed structure and formation energy", "method": {"name": "r²SCAN+rVV10", "program": "dft"}, "notes": ["A learned potential took the relaxation's first steps, and DFT finished it. No distortion of lower symmetry was looked for, except any that an order of spins or orbitals brings, so the crystal may be unstable against one.", "The hull is built from a list of measured and predicted phases of these elements, in the same method. Most of those were relaxed by a learned potential and then loosely by DFT, which in a few left the potential's cell as it was.", "In our tests the cohesive energies of 22 transition metals missed by 0.4 eV per atom on average, and a compound carries its elements' errors in proportion.", "A label such as Se1 counts that element's sites, in the structure's order.", "Our list of phases has no other structure of this formula, so none was compared.", "r²SCAN can make the volume of a compound of divalent Eu 5% too small.", "Its gap is called direct or indirect in the zone of the magnetic cell, which is twice as large as the crystal's primitive cell and folds its bands. r²SCAN puts europium's filled 4f states too high, so the real gap may be much wider than r²SCAN's.", "r²SCAN+rVV10 can choose the wrong magnetic order, or give one to a crystal that really has none."], "values": {"formation_energy_eV_per_atom": -1.824, "energy_above_hull_meV_per_atom": 67, "cohesive_energy_eV_per_atom": 4.48, "band_gap_eV": 0.13, "gap_is_direct": true, "least_direct_gap_eV": 0.13, "density_g_per_cm3": 5.42, "volume_Å3_per_atom": 27.14, "magnetic_order": "antiferromagnetic", "kind_of_order_is_decided_in_this_method": true, "net_moment_μB_per_formula_unit": 0.0, "dimensions_of_bonding": 3, "is_polar": false, "nearest_neighbours_Å": {"Mn–Se": 2.49, "Eu–Se": 3.01, "Sr–Se": 3.17}, "neighbours": {"Sr": "8 Se (2 at 3.17, 4 at 3.18 and 2 at 4.04 Å) and 3 Mn (2 at 3.65 and 1 at 3.84 Å) [1 more Se at 4.45 Å]", "Eu": "6 Se (4 at 3.01 and 2 at 3.04 Å) [EuSe₆ octahedron]", "Mn": "4 Se (2 at 2.49 and 2 at 2.56 Å) [MnSe₄ tetrahedron, angles 102 to 111°]", "Se1": "2 Mn at 2.56 Å (110° apart), 2 Eu at 3.04 Å and 2 Sr at 3.17 Å", "Se2": "1 Mn at 2.49 Å, 2 Eu at 3.01 Å and 3 Sr (2 at 3.18 and 1 at 4.04 Å)"}, "shortest_distances_of_other_pairs_Å": {"Eu–Mn": 3.55}, "lowest_mixture_of_other_formulas": [{"formula": "EuSe", "space_group": "Fm-3m", "share_of_atoms": 0.333, "formation_energy_eV_per_atom": -2.353, "structure_is_from": "the Materials Project"}, {"formula": "MnSe", "space_group": "P6_3/mmc", "share_of_atoms": 0.333, "formation_energy_eV_per_atom": -0.93, "structure_is_from": "the Materials Project"}, {"formula": "SrSe", "space_group": "Fm-3m", "share_of_atoms": 0.333, "formation_energy_eV_per_atom": -2.388, "structure_is_from": "the Materials Project"}], "energy_above_that_mixture_meV_per_atom": 67}, "structure": {"cell": {"a": 4.205, "b": 13.639, "c": 11.358}, "sites": [["Sr", "4c", 0, 0.2469, 0.25], ["Eu", "4a", 0, 0, 0], ["Mn", "4c", 0, 0.5281, 0.25], ["Se", "4c", 0, 0.9205, 0.25], ["Se", "8f", 0, 0.3566, 0.5804]], "relaxed_in": "r²SCAN+rVV10", "before_relaxation": {"source": "a calculated one from the Open Quantum Materials Database", "space_group": "Cmcm", "cell": {"a": 4.231, "b": 13.726, "c": 11.485}, "sites": [["Sr", "4c", 0, 0.2474, 0.25], ["Eu", "4a", 0, 0, 0], ["Mn", "4c", 0, 0.5315, 0.25], ["Se", "4c", 0, 0.9225, 0.25], ["Se", "8f", 0, 0.3567, 0.5814]]}}, "notes_on_the_results": {"notes": ["Through its 8 Se, Sr shares faces with 2 Sr, edges with 4 Sr, 6 Eu and 3 Mn, and corners with 4 Eu and 4 Mn. Through its 6 Se, Eu shares edges with 6 Sr, 2 Eu and 4 Mn, and corners with 4 Sr and 2 Eu (Eu–Se–Eu 138°). Through its 4 Se, Mn shares edges with 3 Sr and 4 Eu, and corners with 4 Sr and 2 Mn (Mn–Se–Mn 110°).", "The formation energy is relative to fcc Sr (ferromagnetic in r²SCAN+rVV10, unlike the real metal; the moments lower that metal by about 8 meV per Sr atom), distorted bcc Eu (antiferromagnetic in r²SCAN+rVV10), antiferromagnetic δ-Mn (lower in r²SCAN+rVV10 than its usual form) and trigonal Se."], "on_the_method": {"known_error": "On compounds with a large volume per atom in our tests, it missed measured formation enthalpies by 0.06 eV per atom and volumes by 1.7% on average. Its competing phases and elements may have used any of our builds. Put on one zero, their energies agreed within 0.13 meV per atom in nine of ten, but about one magnetic run in fifty ended in another state."}}, "run_times": {"relaxation_and_ground_state": ["The learned potential PET-OMat, first guess at the structure, which DFT may not use (12 atoms): 12 s on 4 vCPUs (AMD EPYC).", "r²SCAN+rVV10 single point (12 atoms, 40 k-points, spin-polarised): 35 s on 4 vCPUs (Intel Xeon).", "r²SCAN+rVV10 single point, 14 runs (spin-polarised): from 8 s (12 atoms, 96 k-points, light settings) to 2.3 min (24 atoms, 144 k-points) on 16 vCPUs, summing to 7.3 min.", "r²SCAN+rVV10 relaxation, 3 runs (spin-polarised, 5 steps): from 26 s (12 atoms, 144 k-points) to 80 s (24 atoms, 32 k-points) on 16 vCPUs (Intel Xeon), summing to 2.4 min.", "r²SCAN+rVV10 single point with band energies, 2 runs (24 atoms, 144 k-points, spin-polarised): 2.5 min (bands at 21 k-points) and 7.8 min (bands at 98 k-points) on 16 vCPUs.", "Together these used 5.4 vCPU-hours."]}}